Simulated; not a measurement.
{"formula": "Ba14SrCa", "space_group": "P4/mmm", "property": "electric field gradients and quadrupole couplings", "method": {"name": "r²SCAN", "program": "dft", "known_error": "In our tests on 74 crystals, none a known magnet or with a U, 83 quadrupole couplings lay typically 10% from the measured ones, but small ones can be far off, and in four salts with nearly degenerate d orbitals Fe's Mössbauer splittings were mostly 1.6 to 3 times too large."}, "notes": ["The gradients are for atoms at rest. Vzz is the tensor's principal value of largest size. A coupling is the size of eQVzz/h, for the isotope's tabulated quadrupole moment Q (Stone, IAEA, INDC(NDS)-0833, 2021). A site's number counts its element's sites in the structure's order."], "caution": "Some of these results are doubtful; see the notes after them.", "values": {"sites": {"Ba1": {"Vzz_1e21_V_per_m2": 0.92, "asymmetry": 0.0, "Vzz_axis": "along c", "isotope": "137Ba", "quadrupole_coupling_size_MHz": 5.23, "highest_NQR_line_MHz": 2.62}, "Ba2": {"Vzz_1e21_V_per_m2": 1.72, "asymmetry": 0.0, "Vzz_axis": "along c", "isotope": "137Ba", "quadrupole_coupling_size_MHz": 9.79, "highest_NQR_line_MHz": 4.9}, "Ba3": {"Vzz_1e21_V_per_m2": 0.81, "asymmetry": 0.94, "Vzz_axis": "at right angles to c", "isotope": "137Ba", "quadrupole_coupling_size_MHz": 4.61, "highest_NQR_line_MHz": 2.62}, "Ba4": {"Vzz_1e21_V_per_m2": -0.68, "asymmetry": 0.78, "Vzz_axis": "along c", "isotope": "137Ba", "quadrupole_coupling_size_MHz": 3.86, "highest_NQR_line_MHz": 2.12}, "Ba5": {"Vzz_1e21_V_per_m2": -2.01, "asymmetry": 0.61, "isotope": "137Ba", "quadrupole_coupling_size_MHz": 11.5, "highest_NQR_line_MHz": 6.09}, "Sr": {"Vzz_1e21_V_per_m2": 1.0, "asymmetry": 0.0, "isotope": "87Sr", "quadrupole_coupling_size_MHz": 7.41, "highest_NQR_line_MHz": 1.24}, "Ca": {"Vzz_1e21_V_per_m2": 0.36, "asymmetry": 0.0, "isotope": "43Ca", "quadrupole_coupling_size_MHz": 0.358, "highest_NQR_line_MHz": 0.077}}}, "structure": {"cell": {"a": 10.024, "c": 10.409}, "sites": [["Ba", "1a", 0, 0, 0], ["Ba", "1c", 0.5, 0.5, 0], ["Ba", "2e", 0, 0.5, 0.5], ["Ba", "2f", 0, 0.5, 0], ["Ba", "8r", 0.2533, 0.2533, 0.2576], ["Sr", "1b", 0, 0, 0.5], ["Ca", "1d", 0.5, 0.5, 0.5]], "relaxed_in": "r²SCAN", "starting_structure": "a calculated one from the Alexandria database"}, "ground_state": {"method": "r²SCAN", "program": "dft", "energy_above_hull_meV_per_atom": 0, "magnetic_order": "ferromagnetic", "kind_of_order_is_decided_in_this_method": false}, "notes_on_the_results": {"notes": ["The run for the nuclei lost most of the crystal's weak moments, so its values aren't those of the magnetic state.", "At Ba3, a coarser mesh of k-points changes the gradient by 10%.", "At Sr and Ca, a coarser mesh of k-points may change the gradient by up to a quarter, or by 0.04 × 10²¹ V/m² where it is small.", "Where the asymmetry is near 1, Vzz's sign and axis say little.", "The remaining notes are on the crystal's structure and ground state.", "The magnetic order is undecided, since no order with opposed spins was tried. DFT often gives a metal weak moments that the real one lacks, so this one's may not be real."]}, "run_times": {"this_property": ["r²SCAN single point with electric field gradients, 2 runs (16 atoms, spin-polarised): 3.0 min (5×5×5 k-mesh) and 5.4 min (192 k-points) on 16 vCPUs (AMD EPYC)."]}}